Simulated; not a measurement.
{"series": "Rh(CH3NC(CH3)NCH2)*, on the clean faces of conductors", "what_changes": "the face", "about": "These values are gathered from the members' own records, and the series may have further members that aren't given here. A pair of members is compared in the methods that have both. The methods disagree on it if two put it in opposite orders, each by more than any stated margin, and it's otherwise too close to tell if one is within that margin. Signs are counted likewise. A percentage is null where the mean size is within the margin. Agreement between methods doesn't show that they're right.", "quantities": [{"quantity": "the energy of Rh(solid) + 4 CH4(g) + 2 NH3(g) → Rh(CH3NC(CH3)NCH2)* + 7 H2(g), in eV", "methods_and_checks": ["Plane-wave PAW DFT. rev-vdW-DF2 made the structures and vibrations, from starts that learned potentials proposed, and r²SCAN+rVV10, optB88-vdW and RPBE are single points on those structures. optB88-vdW is close kin to rev-vdW-DF2, so their agreement shows little, and RPBE has no dispersion, so it binds large fragments too weakly. A star marks what is adsorbed. Each fragment is alone in its cell on a clean face, where a film that grows is crowded and rough. Energies are electronic, with no zero-point energy unless they say so. Against 9 binding energies of H, O and small molecules on Ru, Rh and Ir, derived from measurements, the mean absolute error was 0.33 eV (29% of the mean size) in rev-vdW-DF2, 0.49 (43%) in r²SCAN+rVV10, 0.33 (29%) in optB88-vdW and 0.29 (25%) in RPBE. In rev-vdW-DF2, all of them were too strong. RPBE's error is mostly that of NH₃ and two alkanes, which it binds too weakly or not at all. In rev-vdW-DF2, 7 differences between them of over 0.2 eV (0.61 on average) were 25% off, and 100% had the right sign. So rev-vdW-DF2 missed our pass mark (0.2 eV and 25%, with differences under 50% off and 85% right in sign). Trends between faces are barely tested. No measured case had a halogen, a precursor or a large ligand, or was on Mo or a compound. In all 26 whole reactions that were checked against tabulated enthalpies (of metal halides, carbonyls and RuO₄), all four methods put the way from the gaseous precursor to the film too far uphill, by a mean 1.6 to 1.9 eV a molecule (47% to 57% of the mean size). Their spread doesn't show this error, and how it's shared among the steps is unknown."], "members": [{"member": "Rh(111)", "rev-vdW-DF2": 4.63, "r²SCAN+rVV10": 5.03, "optB88-vdW": 4.54, "RPBE": 6.97}, {"member": "RhAl(110)", "rev-vdW-DF2": 4.56, "r²SCAN+rVV10": 5.09, "optB88-vdW": 4.36, "RPBE": 6.4}], "agreement": {"margin": 0.05, "all methods but RPBE": {"on_each_member's_sign": {"agree": 2, "disagree": 0}, "on_each_pair's_order": {"agree": 0, "disagree": 1}}, "all methods": {"on_each_member's_sign": {"agree": 2, "disagree": 0}, "on_each_pair's_order": {"agree": 0, "disagree": 1}}, "r²SCAN+rVV10 against rev-vdW-DF2": {"on_each_member's_sign": {"agree": 2, "disagree": 0}, "on_each_pair's_order": {"agree": 0, "disagree": 1}, "mean_difference": 0.465, "mean_absolute_difference_as_percent_of_the_mean_size": 10.1, "mean_absolute_difference_in_changes_between_members_as_percent_of_their_mean_size": 185.7}, "optB88-vdW against rev-vdW-DF2": {"on_each_member's_sign": {"agree": 2, "disagree": 0}, "on_each_pair's_order": {"agree": 1, "disagree": 0}, "mean_difference": -0.145, "mean_absolute_difference_as_percent_of_the_mean_size": 3.2, "mean_absolute_difference_in_changes_between_members_as_percent_of_their_mean_size": 157.1}, "RPBE against rev-vdW-DF2": {"on_each_member's_sign": {"agree": 2, "disagree": 0}, "on_each_pair's_order": {"agree": 1, "disagree": 0}, "mean_difference": 2.09, "mean_absolute_difference_as_percent_of_the_mean_size": 45.5, "mean_absolute_difference_in_changes_between_members_as_percent_of_their_mean_size": 714.3}}}]}